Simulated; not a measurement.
{"formula": "AcCoIrO6", "space_group": "P312", "property": "Bader charges", "method": {"name": "r²SCAN+U (U = 2.3 eV on Co), with Bader's analysis of the density", "program": "our DFT code", "known_error": "In our tests on over 100 crystals, our DFT code's and VASP's mean charges of an element differed by 0.01 e in the median, and by about 0.3 e at most, in perchlorates, where our DFT code's match a calculation with all the electrons."}, "notes": ["A Bader charge is not an oxidation state: in a salt it's usually smaller, and in an alloy it also counts how the atoms share the space.", "Our own script averages the atoms' charges, and gives any maximum of the density on a bond between two like atoms of a non-metal or metalloid to those atoms.", "The values leave out spin–orbit coupling.", "The remaining notes are on the crystal's structure and ground state.", "The magnetic orders were compared without spin–orbit coupling, which is strong on Ir, and can change which is lowest.", "r²SCAN+U can choose the wrong magnetic order, or give one to a crystal that really has none."], "caution": "The crystal's structure or ground state is in some doubt; see the notes after the results.", "values": {"mean_charges_e": {"Co": 1.55, "Ac": 2.42, "Ir": 2.25, "O": -1.04}, "mean_basin_volumes_Å3": {"Co": 7.2, "Ac": 22.4, "Ir": 10.8, "O": 13.3}}, "structure": {"cell": {"a": 5.078, "c": 5.385}, "sites": [["Co", "1a", 0, 0, 0], ["Ac", "1d", "1/3", "2/3", 0.5], ["Ir", "1e", "2/3", "1/3", 0], ["O", "6l", 0.3295, 0.0401, 0.8027]], "relaxed_in": "r²SCAN+U (U = 2.3 eV on Co)", "starting_structure": "a calculated one from the Alexandria database"}, "ground_state": {"method": "r²SCAN+U", "program": "our DFT code", "energy_above_hull_meV_per_atom": 1, "magnetic_order": "antiferromagnetic"}, "notes_on_the_results": {"notes": ["The remaining notes are on the crystal's structure and ground state.", "The crystal has moments on Ir, which has no U, and in our tests on such compounds the gap in r²SCAN+U was typically a third of HSE06's."]}, "run_times": {"this_property": ["Our DFT code, r²SCAN+U single point with Bader charges (18 atoms, 256 k-points, spin-polarised): 76 s on 16 vCPUs (Intel Xeon)."]}}